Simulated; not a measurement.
{"material": "ZrO2 with Sr on 6.25% of the cation sites and Mo on 6.25% of the cation sites, stress-free", "series": ["Fluorite oxides with 2 Sr on cation sites and 2 Mo on cation sites, in a cell of 32 formula units, stress-free: the host changes", "ZrO2 with 2 X on cation sites and 2 Mo on cation sites, in a cell of 32 formula units, stress-free: the element X changes", "ZrO2 with n Sr on cation sites and n Mo on cation sites, in a cell of 32 formula units, stress-free: the number n changes"], "method": "Plane-wave PAW DFT in our DFT code, with static nuclei, in a neutral periodic cell of 32 formula units, Zr28Sr2Mo2O64. Structures were searched with the learned potential PET-MAD, which also proposed the steps, and relaxed on r²SCAN+rVV10's forces at the k-point (¼, ¼, ¼). Values in r²SCAN, PBEsol and LDA are each relaxed again in that functional, on its own lattice, and HSE06's are single points on the r²SCAN+rVV10 structures. Energies, gaps and charges are taken on four k-points that include Γ, after a search for lower electronic states, which also tries spin in the main method, and in the others if the gap is narrow. A gap is between the last filled and the first empty level there, a defect's included. The smooth cutoff is centred at 570 eV, or 510 eV in HSE06. The cell's edges are free and its angles held. The polar phase's long axis is a, its polar and spacer layers alternate along b, and its polar axis is c. Space groups are those of the pure oxides. The starting state was tested for a plateau by relaxing its atoms further, towards 0.001 eV/Å, and then its cell if they moved, and any fall of over 0.5 meV per formula unit was kept. The reversed states and any minimum on a route weren't tested so. The cations are in one fixed quasi-random arrangement. Coordinations are Hoppe's effective ones, with their weighted bond lengths. The dopants' and vacancies' sites aren't searched again in the reversed state, so it can differ in energy. Uniform reversal is a climbing elastic band on which the rows of anions along c are held in step, as is the ions' net shift along a and b. The atoms are otherwise free. A barrier is its top over the starting state. That top wasn't tested for a second unstable direction, so a lower way may lie beside it. The polarisation is half the charge that a reversal moves along c, by Berry phases. Those phases, and the images' and the reversed state's energies, are at (¼, ¼, ¼). The steepest slope is the field along c at which the band's own path would run downhill throughout. Nothing is relaxed in a field, so it only estimates the intrinsic coercive field. Real films switch by nuclei and moving walls, at lower fields. The free path holds no atoms, and its barrier depends on the cell's size. It was searched with PET-MAD, on which its way between the saddles rests. The other methods have only the saddle that is highest in the main one.", "known_errors": ["The checks against measurements give mean differences, for r²SCAN+rVV10 unless another method is named. Our marks were set beforehand. A value's is in brackets, and changes between compositions or stresses have to be within 50% of their size, with 80% going the right way.", "The polarisation by the tetragonal route, against spontaneous ones inferred from Y-doped HfO2 films: 12% off on 3 values (mark 20%). This met our marks.", "That polarisation, against √3 times the remanent one of (111) HfO2 films with Ce, Y or Zr: 2.1 times as large on 5 values (mark 20%); the changes are 46% off; 2 of 2 go the right way. This missed our marks. A remanent value counts only the part of a film that is polar and switches.", "The steepest slope of a uniform reversal's energy against its polarisation, on the route where it's least, against the coercive fields along c of (111) HfO2 films with Ce, Y or Zr: 7.7 times as large on 5 values (mark 50%). This missed our marks. Films switch by nuclei and moving walls.", "Barriers have no measured values. Other dopants weren't checked, nor the effects of vacancies or strain.", "VASP's r²SCAN+rVV10 differs by 4% on 22 barriers (of 74 meV per formula unit on average).", "In undoped crystals, on 24 barriers (of 106 meV per formula unit on average), the differences from the RPA are 5% for r²SCAN+rVV10, 7% for r²SCAN, 5% for PBEsol, 9% for LDA and 12% for HSE06.", "The free path is searched twice, the second time harder, and the lower sound one is kept. ", "Our DFT code warns that the Berry phases' mesh is coarse, but 2×2×4 k-points changed 15 polarisations by 0.3% at most.", "Another quasi-random arrangement of the dopants changed 48 uniform barriers by 11% on average, and 37 meV per formula unit at most."], "doubts": ["Some of these results are doubtful; see the notes after them."], "starting_state": {"r²SCAN+rVV10": {"a_b_c_A": [5.291, 5.092, 5.116], "volume_per_cation_site_A3": 34.46, "by_element": {"Sr": {"coordination": 6.9, "bond_A": 2.399, "bader_charge_e": 1.59}, "Zr": {"coordination": 6.5, "bond_A": 2.142, "bader_charge_e": 2.69}, "Mo": {"coordination": 5.6, "bond_A": 1.938, "bader_charge_e": 2.84}, "O": {"coordination": 3.2, "bond_A": 2.123, "bader_charge_e": -1.31}}, "mean_anion_shifts_from_fluorite_A": {"tetragonal_along_a": 0.357, "polar_along_c": 0.265, "antipolar_along_c": 0.252}}, "gap_eV": {"r²SCAN+rVV10": 2.29, "HSE06": 3.28}}, "uniform_reversal": {"by the tetragonal structure": {"motion": "The threefold oxygens go back through their fluorite sites, and the same layers end polar.", "barrier_meV_per_formula_unit": {"r²SCAN+rVV10": 6.5, "r²SCAN": 0.8, "PBEsol": 8.9, "LDA": 11.9}, "HSE06_along_the_band": {"about": "The r²SCAN+rVV10 top is image 2, where the start is 0. HSE06 was run on each inner image whose r²SCAN+rVV10 energy over the start is positive and exceeds 80% of HSE06's at that top, and its highest counts as its top. Its own path wasn't relaxed.", "energy_by_image_meV_per_formula_unit": {"1": -1.9, "2": -0.1, "3": -0.3, "9": -5.0}}, "polarisation_uC_per_cm2": {"r²SCAN+rVV10": 49.4, "r²SCAN": 38.7, "PBEsol": 50.5, "LDA": 53.7}, "steepest_slope_as_a_field_there_and_back_MV_per_cm": {"r²SCAN+rVV10": [6.4, 6.7], "r²SCAN": [4.6, 6.0], "PBEsol": [5.9, 6.5], "LDA": [7.6, 8.2]}, "reversed_state's_energy_meV_per_formula_unit": {"r²SCAN+rVV10": -11.7, "r²SCAN": -12.4, "PBEsol": -11.1, "LDA": -10.9}, "r²SCAN+rVV10": {"band": "It began as a straight one by the undistorted tetragonal structure, since a band by way of the relaxed tetragonal minimum was higher.", "note": "A structure on the way lies below both polar states, so they're only metastable against it.", "anions'_mean_travel_against_the_cations_A": 0.535, "effective_charge_of_an_anion_over_that_travel_e": -1.99, "images": {"charge_switched_uC_per_cm2": [0.0, 8.0, 17.4, 23.8, 32.6, 41.9, 48.1, 56.1, 66.1, 75.3, 83.4, 91.0, 98.8], "energy_meV_per_formula_unit": [0.0, 2.9, 6.5, 5.2, -2.0, -12.9, -19.7, -11.2, -0.8, 2.8, -0.8, -7.8, -11.7], "largest_force_left_eV_per_A": 0.07}}, "top": {"r²SCAN+rVV10": {"a_b_c_A": [5.308, 5.113, 5.119], "volume_per_cation_site_A3": 34.74, "by_element": {"Sr": {"coordination": 7.3, "bond_A": 2.425, "bader_charge_e": 1.6}, "Zr": {"coordination": 6.2, "bond_A": 2.133, "bader_charge_e": 2.69}, "Mo": {"coordination": 4.6, "bond_A": 1.865, "bader_charge_e": 2.84}, "O": {"coordination": 3.0, "bond_A": 2.109, "bader_charge_e": -1.31}}, "mean_anion_shifts_from_fluorite_A": {"tetragonal_along_a": 0.338, "polar_along_c": 0.168, "antipolar_along_c": 0.158}}, "gap_eV": {"r²SCAN+rVV10": 2.4, "HSE06": 3.39}}}, "with the layers changing roles": {"motion": "The spacer layers turn polar as the polar ones turn into spacers. Halfway is the Pbcn structure, or the tetragonal one where the antipolar shift vanishes.", "barrier_meV_per_formula_unit": {"r²SCAN+rVV10": 14.9, "r²SCAN": 11.1, "PBEsol": 16.8, "LDA": 19.9, "HSE06": 8.8}, "HSE06_along_the_band": {"about": "The r²SCAN+rVV10 top is image 13, where the start is 0. HSE06 was run on each inner image whose r²SCAN+rVV10 energy over the start is positive and exceeds 80% of HSE06's at that top, and its highest counts as its top. Its own path wasn't relaxed.", "energy_by_image_meV_per_formula_unit": {"12": 7.4, "13": 8.8, "14": 7.7, "15": 3.4}}, "polarisation_uC_per_cm2": {"r²SCAN+rVV10": 51.0, "r²SCAN": 43.6, "PBEsol": 51.9, "LDA": 55.1}, "steepest_slope_as_a_field_there_and_back_MV_per_cm": {"r²SCAN+rVV10": [7.7, 6.4], "r²SCAN": [7.3, 5.2], "PBEsol": [6.9, 7.0], "LDA": [8.9, 8.3]}, "reversed_state's_energy_meV_per_formula_unit": {"r²SCAN+rVV10": -5.6, "r²SCAN": -4.0, "PBEsol": -5.2, "LDA": -4.9}, "antipolar_shift_near_halfway_A": {"r²SCAN+rVV10": 0.0, "r²SCAN": 0.0, "PBEsol": 0.0, "LDA": 0.01}, "r²SCAN+rVV10": {"note": "A structure on the way lies below both polar states, so they're only metastable against it.", "anions'_mean_travel_against_the_cations_A": 0.551, "effective_charge_of_an_anion_over_that_travel_e": -1.99, "images": {"charge_switched_uC_per_cm2": [0.0, 5.0, 10.2, 15.4, 20.8, 27.1, 31.5, 37.7, 43.0, 48.7, 54.2, 64.1, 70.2, 78.5, 81.7, 87.2, 92.2, 97.1, 102.0], "energy_meV_per_formula_unit": [0.0, 1.5, 4.2, 6.2, 6.2, 4.6, 0.7, -5.4, -11.5, -17.5, -10.2, 3.6, 11.1, 14.7, 14.2, 9.5, 2.8, -3.1, -5.6], "largest_force_left_eV_per_A": 0.08}}, "top": {"r²SCAN+rVV10": {"a_b_c_A": [5.304, 5.12, 5.115], "volume_per_cation_site_A3": 34.72, "by_element": {"Sr": {"coordination": 7.3, "bond_A": 2.425, "bader_charge_e": 1.6}, "Zr": {"coordination": 6.2, "bond_A": 2.131, "bader_charge_e": 2.69}, "Mo": {"coordination": 4.8, "bond_A": 1.882, "bader_charge_e": 2.85}, "O": {"coordination": 3.0, "bond_A": 2.109, "bader_charge_e": -1.31}}, "mean_anion_shifts_from_fluorite_A": {"tetragonal_along_a": 0.331, "polar_along_c": -0.154, "antipolar_along_c": 0.147}}, "gap_eV": {"r²SCAN+rVV10": 2.32, "HSE06": 3.33}}}, "across the cation planes": {"motion": "The threefold oxygens go on through a plane of cations, by the Pbcm structure. That moves charge the opposite way to the other two routes.", "barrier_meV_per_formula_unit": {"r²SCAN+rVV10": 108.1, "PBEsol": 111.4, "LDA": 108.8, "HSE06": 138.9}, "polarisation_uC_per_cm2": {"r²SCAN+rVV10": 68.8, "r²SCAN": 78.8, "PBEsol": 68.5, "LDA": 67.3}, "steepest_slope_as_a_field_there_and_back_MV_per_cm": {"r²SCAN+rVV10": [13.1, 12.3], "PBEsol": [14.3, 13.6], "LDA": [14.1, 14.0]}, "reversed_state's_energy_meV_per_formula_unit": {"r²SCAN+rVV10": 3.6, "r²SCAN": 2.7, "PBEsol": 2.8, "LDA": 2.4}, "no_field": "In r²SCAN the band takes another way, or is too irregular for one.", "r²SCAN+rVV10": {"anions'_mean_travel_against_the_cations_A": 0.738, "effective_charge_of_an_anion_over_that_travel_e": -2.01, "images": {"charge_switched_uC_per_cm2": [0.0, 8.6, 18.9, 32.2, 49.0, 68.6, 87.4, 103.8, 117.4, 128.3, 137.6], "energy_meV_per_formula_unit": [0.0, 5.4, 26.1, 63.0, 97.2, 107.9, 97.6, 69.3, 34.6, 10.6, 3.6], "largest_force_left_eV_per_A": 0.08}}, "top": {"r²SCAN+rVV10": {"a_b_c_A": [5.292, 5.015, 5.068], "volume_per_cation_site_A3": 33.63, "by_element": {"Sr": {"coordination": 6.8, "bond_A": 2.421, "bader_charge_e": 1.59}, "Zr": {"coordination": 6.2, "bond_A": 2.135, "bader_charge_e": 2.67}, "Mo": {"coordination": 5.6, "bond_A": 1.914, "bader_charge_e": 2.84}, "O": {"coordination": 2.9, "bond_A": 2.105, "bader_charge_e": -1.31}}, "mean_anion_shifts_from_fluorite_A": {"tetragonal_along_a": 0.368, "polar_along_c": 0.625, "antipolar_along_c": 0.627}}, "gap_eV": {"r²SCAN+rVV10": 2.24, "HSE06": 3.2}}}}, "easiest_uniform_route": {"r²SCAN+rVV10": "by the tetragonal structure", "PBEsol": "by the tetragonal structure", "LDA": "by the tetragonal structure"}, "lowest_free_path_found": {"search": "PET-MAD relaxed 14 paths, towards 3 reversed states. The one that was kept, by its r²SCAN+rVV10 top, began as the route by the tetragonal structure, taken as a moving front. It has 1 high summit in PET-MAD, of which r²SCAN+rVV10 refined 1.", "barrier_meV_per_formula_unit": {"r²SCAN+rVV10": 2.4, "PBEsol": 4.2, "LDA": 5.9}, "note": "Its rows of oxygen are in step at its top, as at a saddle of uniform reversal, though a single atom can lead the motion there. That top is lower than the bands above found.", "PET-MAD": {"deepest_well_on_the_way_under_both_polar_states_meV_per_formula_unit": 25}, "r²SCAN+rVV10": {"barrier_eV_per_cell": 0.08, "rows_of_oxygen_at_the_top": {"under a fifth of the way": 8, "on their way": 0, "over four fifths of the way": 0}}, "top": {"r²SCAN+rVV10": {"a_b_c_A": [5.309, 5.104, 5.125], "volume_per_cation_site_A3": 34.72, "by_element": {"Sr": {"coordination": 7.1, "bond_A": 2.419, "bader_charge_e": 1.6}, "Zr": {"coordination": 6.3, "bond_A": 2.135, "bader_charge_e": 2.69}, "Mo": {"coordination": 4.8, "bond_A": 1.877, "bader_charge_e": 2.85}, "O": {"coordination": 3.0, "bond_A": 2.112, "bader_charge_e": -1.31}}, "mean_anion_shifts_from_fluorite_A": {"tetragonal_along_a": 0.348, "polar_along_c": 0.194, "antipolar_along_c": 0.187}}, "gap_eV": {"r²SCAN+rVV10": 2.36, "HSE06": 3.36}}}, "changes": {"from": "ZrO2, stress-free", "the barrier to uniform reversal by the tetragonal structure, in meV per formula unit": {"r²SCAN+rVV10": -35.7, "r²SCAN": -40.0, "PBEsol": -32.6, "LDA": -27.1, "methods_agree_on_the_sign": "yes"}, "the barrier to uniform reversal with the layers changing roles, in meV per formula unit": "Not compared, as the two cases' bands pass by different structures halfway.", "the barrier to uniform reversal across the cation planes, in meV per formula unit": {"r²SCAN+rVV10": -21.0, "PBEsol": -23.4, "LDA": -21.9, "HSE06": -24.9, "methods_agree_on_the_sign": "yes among these, but there is no value in r²SCAN"}, "the barrier on the lowest free path found, in meV per formula unit": {"r²SCAN+rVV10": -39.8, "PBEsol": -37.4, "LDA": -32.4, "methods_agree_on_the_sign": "yes among these, but there is no value in r²SCAN"}, "the polarisation that reverses by the tetragonal structure, in μC/cm²": {"r²SCAN+rVV10": -4.3, "r²SCAN": -13.0, "PBEsol": -4.0, "LDA": -2.7, "methods_agree_on_the_sign": "yes"}, "the polarisation that reverses across the cation planes, in μC/cm²": {"r²SCAN+rVV10": 2.3, "r²SCAN": 11.0, "PBEsol": 2.3, "LDA": 1.2, "methods_agree_on_the_sign": "yes"}}, "r²SCAN+rVV10_structure_at_the_top_by_the_tetragonal_structure": {"cell_A": [[10.617, 0.0, 0.0], [0.0, 10.227, 0.0], [0.0, 0.0, 10.238]], "fractional_positions": {"Sr": "0.0088 0.0034 0.0113; 0.5057 0.4956 0.5074", "Zr": "0.0123 0.0074 0.5051; 0.9871 0.2490 0.2577; 0.9921 0.2432 0.7530; 0.0036 0.5051 0.0052; 0.0078 0.5050 0.5079; 0.9904 0.7471 0.2602; 0.9836 0.7443 0.7553; 0.2401 0.0117 0.2494; 0.2362 0.0048 0.7542; 0.2608 0.2409 0.9947; 0.2672 0.2331 0.5031; 0.2352 0.5023 0.7604; 0.2663 0.7501 0.0116; 0.2557 0.7512 0.5066; 0.5109 0.0106 0.0116; 0.5115 0.9984 0.5003; 0.5041 0.2454 0.2619; 0.4891 0.2392 0.7567; 0.5064 0.5104 0.0054; 0.5052 0.7509 0.2536; 0.7439 0.0126 0.2542; 0.7491 0.0004 0.7654; 0.7614 0.2503 0.0034; 0.7620 0.2398 0.5117; 0.7365 0.5079 0.2533; 0.7395 0.5007 0.7551; 0.7666 0.7535 0.0068; 0.7602 0.7382 0.5011", "Mo": "0.2276 0.5043 0.2614; 0.4867 0.7432 0.7568", "O": "0.1479 0.1554 0.1407; 0.1131 0.1413 0.3827; 0.1412 0.1313 0.6280; 0.1270 0.1532 0.8726; 0.0688 0.4134 0.1781; 0.1718 0.4015 0.3997; 0.0841 0.3927 0.6588; 0.1689 0.4033 0.9210; 0.1588 0.6265 0.1424; 0.1033 0.6384 0.3866; 0.1473 0.6318 0.6324; 0.0983 0.6396 0.8875; 0.1092 0.8756 0.1781; 0.1778 0.9048 0.4226; 0.0761 0.8934 0.6643; 0.1844 0.8887 0.9058; 0.3938 0.1429 0.1296; 0.3664 0.0863 0.3837; 0.3921 0.1142 0.6273; 0.3644 0.1001 0.8830; 0.3124 0.3950 0.1617; 0.4039 0.3266 0.4015; 0.3314 0.3578 0.6606; 0.4186 0.3504 0.9163; 0.4078 0.6401 0.1254; 0.3346 0.6043 0.3652; 0.3956 0.6316 0.6546; 0.3509 0.6092 0.8896; 0.3534 0.8864 0.1420; 0.4258 0.8309 0.4224; 0.3290 0.8547 0.6658; 0.4319 0.8413 0.9005; 0.6406 0.1384 0.1302; 0.6113 0.1285 0.3819; 0.6443 0.1117 0.6302; 0.6077 0.1445 0.8860; 0.5659 0.4060 0.1685; 0.6767 0.3733 0.3951; 0.5982 0.3729 0.6793; 0.6718 0.4132 0.9280; 0.6489 0.6366 0.1223; 0.6211 0.6441 0.3717; 0.6474 0.6394 0.6417; 0.5918 0.6488 0.8740; 0.5927 0.8992 0.1635; 0.6704 0.8952 0.4152; 0.5650 0.8739 0.6732; 0.6663 0.9067 0.9218; 0.8777 0.1325 0.1434; 0.8620 0.1086 0.3882; 0.8969 0.1128 0.6328; 0.8536 0.1276 0.8737; 0.8322 0.3699 0.1547; 0.9269 0.3461 0.4223; 0.8366 0.3557 0.6613; 0.9219 0.3556 0.9105; 0.8997 0.6282 0.1284; 0.8603 0.6039 0.3816; 0.8932 0.6124 0.6313; 0.8496 0.6108 0.8847; 0.8415 0.8645 0.1626; 0.9240 0.8485 0.4183; 0.8200 0.8544 0.6559; 0.8979 0.8534 0.8904"}}, "notes_on_the_results": {"doubts": ["On the route by the tetragonal structure none of HSE06's inner points lies above the start, so it's given no barrier.", "The free path reaches the same state as the route by the tetragonal structure over a lower top whose rows are also in step, so that band's barrier may be only an upper bound. The rest of the free path needn't be uniform, though.", "In r²SCAN the band across the cation planes settled on another way than in r²SCAN+rVV10, so its top (121.4 meV per formula unit) isn't counted as this route's barrier.", "In PET-MAD the free path passes through a structure 25 meV per formula unit below both polar states. The barrier that is given counts from the start, and the climb out of that structure is larger.", "The structure found as the free path's top lies no higher than an end of its path in r²SCAN (0.0 meV per formula unit) and HSE06 (-3.8 meV per formula unit), so it's no top there, and isn't given as a barrier."]}, "run_times": ["tighter r²SCAN+rVV10 relaxations of the phases in our DFT code, 12 runs (96 atoms): 50 to 85 s each on 8 vCPUs (AMD EPYC 9755).", "one route's r²SCAN+rVV10 relaxations and elastic bands in our DFT code, with starts and steps from PET-MAD, 4 runs (96 atoms): 710 to 2,668 s each on 8 vCPUs (AMD EPYC 9755).", "a search for paths with PET-MAD, and its r²SCAN+rVV10 saddles in our DFT code, 2 runs (96 atoms): 964 to 1,801 s each on 16 vCPUs (AMD EPYC 9755).", "r²SCAN+rVV10 single points in our DFT code, with a search for lower electronic states and Bader charges (96 atoms): 1,091 s on 8 vCPUs (AMD EPYC).", "the phases, bands and saddle relaxed again in r²SCAN, in our DFT code, with steps from PET-MAD (96 atoms): 2,097 s on 8 vCPUs (AMD EPYC).", "tighter r²SCAN relaxations of the phases in our DFT code (96 atoms): 306 s on 8 vCPUs (AMD EPYC 9755).", "r²SCAN single points in our DFT code, with a search for lower electronic states (96 atoms): 894 s on 8 vCPUs (AMD EPYC 9755).", "the phases, bands and saddle relaxed again in PBEsol, in our DFT code, with steps from PET-MAD (96 atoms): 1,048 s on 8 vCPUs (AMD EPYC).", "tighter PBEsol relaxations of the phases in our DFT code (96 atoms): 106 s on 8 vCPUs (AMD EPYC).", "PBEsol single points in our DFT code, with a search for lower electronic states (96 atoms): 135 s on 8 vCPUs (AMD EPYC).", "the phases, bands and saddle relaxed again in LDA, in our DFT code, with steps from PET-MAD (96 atoms): 1,378 s on 8 vCPUs (AMD EPYC).", "tighter LDA relaxations of the phases in our DFT code (96 atoms): 97 s on 8 vCPUs (AMD EPYC).", "LDA single points in our DFT code, with a search for lower electronic states (96 atoms): 184 s on 8 vCPUs (AMD EPYC 9755).", "HSE06 single points in our DFT code, with a search for lower electronic states, 3 runs (96 atoms): 34 to 59 s each on one H100.", "r²SCAN+rVV10 single points in our DFT code, with a search for lower electronic states and Berry phases (96 atoms): 1,557 s on 8 vCPUs (AMD EPYC).", "r²SCAN single points in our DFT code, with a search for lower electronic states and Berry phases (96 atoms): 2,314 s on 8 vCPUs (AMD EPYC 9755).", "PBEsol single points in our DFT code, with a search for lower electronic states and Berry phases (96 atoms): 389 s on 8 vCPUs (AMD EPYC).", "LDA single points in our DFT code, with a search for lower electronic states and Berry phases (96 atoms): 669 s on 8 vCPUs (AMD EPYC 9755).", "r²SCAN+rVV10 single points in our DFT code, with a search for lower electronic states, 2 runs (96 atoms): 179 to 245 s each on 8 vCPUs (AMD EPYC 9755)."]}